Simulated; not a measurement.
{"formula": "AcRuSiH", "space_group": "P4/nmm", "property": "electric field gradients and quadrupole couplings", "method": {"name": "r²SCAN", "program": "dft", "known_error": "In our tests on 74 crystals, 83 quadrupole couplings of various elements lay typically 10% from the measured ones, and within 25% four times in five, though small ones can be far off."}, "notes": ["The gradients are for atoms at rest. Vzz is the tensor's principal value of largest size. A coupling is the size of eQVzz/h, for the isotope's tabulated quadrupole moment Q (Stone, IAEA, INDC(NDS)-0833, 2021).", "We haven't compared a gradient at Ac with measurement, so the known error doesn't cover it.", "Our tests had no ²H.", "The values leave out spin–orbit coupling."], "caution": "Some of these results are doubtful; see the notes after them.", "values": {"sites": {"Ac": {"Vzz_1e21_V_per_m2": -12.9, "asymmetry": 0.0}, "Ru": {"Vzz_1e21_V_per_m2": 8.58, "asymmetry": 0.0, "isotope": "101Ru", "quadrupole_coupling_size_MHz": 95.4, "highest_NQR_line_MHz": 28.6}, "Si": {"Vzz_1e21_V_per_m2": 1.55, "asymmetry": 0.0}, "H": {"Vzz_1e21_V_per_m2": 0.0}}}, "structure": {"origin_choice": 2, "cell": {"a": 4.266, "c": 8.123}, "sites": [["Ac", "2c", 0.25, 0.25, 0.3209], ["Ru", "2a", 0.75, 0.25, 0], ["Si", "2c", 0.25, 0.25, 0.8705], ["H", "2b", 0.75, 0.25, 0.5]], "relaxed_in": "r²SCAN", "starting_structure": "a calculated one from the Alexandria database"}, "ground_state": {"method": "r²SCAN", "program": "dft", "energy_above_hull_meV_per_atom": 0, "magnetic_order": "none"}, "notes_on_the_results": {"notes": ["At H, Vzz is under 0.005 in size, and is counted as zero.", "At Ac, Ru and Si, a coarser mesh of k-points may change the gradient by up to a quarter, or by 0.04 × 10²¹ V/m² where it is small."]}, "run_times": {"this_property": ["r²SCAN single point with electric field gradients (8 atoms, 2,700 k-points): 26 s on 16 vCPUs (Intel Xeon).", "r²SCAN single point with electric field gradients (8 atoms, 1,210 k-points): 34 s on 4 vCPUs (Intel Xeon).", "Together these used 9.2 vCPU-minutes."]}}